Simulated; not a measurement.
{"formula": "La2CoP", "space_group": "Amm2", "property": "Bader charges", "method": {"name": "r²SCAN, with Bader's analysis of the density", "program": "our DFT code", "known_error": "In our tests on over 100 crystals, our DFT code's and VASP's mean charges of an element differed by 0.01 e in the median, and by about 0.3 e at most, in perchlorates, where our DFT code's match a calculation with all the electrons."}, "notes": ["Sites are numbered by element in the order of the structure's list, and are given only where an element's atoms differ by 0.05 e or more.", "A Bader charge is not an oxidation state: in a salt it's usually smaller, and in an alloy it also counts how the atoms share the space.", "Our own script averages the atoms' charges, and gives any maximum of the density on a bond between two like atoms of a non-metal or metalloid to those atoms.", "Electrons between the atoms, as in an electride, count as an atom's unless the density has a maximum there.", "The remaining notes are on the crystal's structure and ground state.", "r²SCAN puts the magnetic metals Cr, Fe and Co too low in energy beside many of their compounds, so one that has been made can seem unstable, most of all where that element is among its competing phases.", "r²SCAN can give a metal moments that are too large, or that the real one lacks, and can choose the wrong order."], "values": {"mean_charges_e": {"La": 1.22, "Co": -0.84, "P": -1.61}, "charges_of_unlike_sites_e": {"La1": 1.28, "La2": 1.16}, "mean_basin_volumes_Å3": {"La": 24.8, "Co": 21.7, "P": 25.6}}, "structure": {"cell": {"a": 4.1, "b": 4.193, "c": 11.263}, "sites": [["La", "2a", 0, 0, 0], ["La", "2b", 0.5, 0, 0.2749], ["Co", "2a", 0, 0, 0.6996], ["P", "2b", 0.5, 0, 0.5717]], "relaxed_in": "r²SCAN", "starting_structure": "a calculated one from the Alexandria database"}, "ground_state": {"method": "r²SCAN", "program": "our DFT code", "energy_above_hull_meV_per_atom": 154, "magnetic_order": "ferrimagnetic"}, "run_times": {"this_property": ["Our DFT code, r²SCAN single point with Bader charges (4 atoms, 2,304 k-points, spin-polarised): 72 s on 16 vCPUs (AMD EPYC)."]}}